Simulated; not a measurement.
{"formula": "Y3Pt2Zn9", "space_group": "Immm", "property": "relaxed structure and formation energy", "method": {"name": "r²SCAN", "program": "dft", "known_error": "On alloys and other crystals with few anions or none in our tests, it missed measured formation enthalpies by 0.05 eV per atom and volumes by 1.5% on average. Its competing phases and elements may have used any of our builds. Put on one zero, their energies agreed within 0.13 meV per atom in nine of ten, but about one magnetic run in fifty ended in another state."}, "notes": ["A learned potential took the relaxation's first steps, and DFT finished it. No distortion of lower symmetry was looked for, except any that an order of spins or orbitals brings, so the crystal may be unstable against one.", "The values with spin–orbit coupling rest on a further run, with no atom moved. All the others leave it out.", "The hull is built from a list of measured and predicted phases of these elements, in the same method. Most of those were relaxed by a learned potential and then loosely by DFT, which in a few left the potential's cell as it was.", "In our tests the cohesive energies of 22 transition metals missed by 0.4 eV per atom on average, and a compound carries its elements' errors in proportion.", "The states at the Fermi level are averaged over about 0.1 eV.", "A label such as Y1 counts that element's sites, in the structure's order.", "The formation energy is relative to hcp Y (ferromagnetic in r²SCAN, unlike the real metal; the moments lower that metal by about 40 meV per Y atom), fcc Pt and hcp Zn.", "Our list of phases has no other structure of this formula, so none was compared."], "structure": {"cell": {"a": 4.225, "b": 8.858, "c": 12.977}, "sites": [["Y", "2a", 0, 0, 0], ["Y", "4i", 0, 0, 0.31], ["Pt", "4h", 0, 0.2087, 0.5], ["Zn", "2d", 0.5, 0, 0.5], ["Zn", "8l", 0, 0.2794, 0.1288], ["Zn", "8l", 0, 0.3594, 0.3278]], "relaxed_in": "r²SCAN", "before_relaxation": {"source": "a calculated one from the Alexandria database", "space_group": "Immm", "cell": {"a": 4.278, "b": 8.953, "c": 13.056}, "sites": [["Y", "2a", 0, 0, 0], ["Y", "4i", 0, 0, 0.3096], ["Pt", "4h", 0, 0.2064, 0.5], ["Zn", "2d", 0.5, 0, 0.5], ["Zn", "8l", 0, 0.2792, 0.1292], ["Zn", "8l", 0, 0.3599, 0.328]]}}, "values": {"formation_energy_eV_per_atom": -0.58, "energy_above_hull_meV_per_atom": 39, "cohesive_energy_eV_per_atom": 3.22, "band_gap_eV": 0.0, "states_at_fermi_level_per_eV_per_atom": 0.41, "unenhanced_sommerfeld_coefficient_mJ_per_K2_per_mol_of_atoms": 0.96, "density_g_per_cm3": 8.52, "volume_Å3_per_atom": 17.35, "magnetic_order": "none", "formation_energy_with_spin_orbit_eV_per_atom": -0.575, "band_gap_with_spin_orbit_eV": 0.0, "states_at_fermi_level_with_spin_orbit_per_eV_per_atom": 0.41, "dimensions_of_bonding": 3, "is_polar": false, "nearest_neighbours_Å": {"Zn–Zn": 2.49, "Pt–Zn": 2.6, "Y–Zn": 2.99}, "neighbours": {"Y1": "12 Zn (4 at 2.99 and 8 at 3.32 Å) and 4 Pt at 3.34 Å", "Y2": "14 Zn at 2.99 to 3.41 Å and 2 Pt at 3.08 Å", "Pt": "8 Zn (2 at 2.60, 4 at 2.70 and 2 at 2.81 Å) and 4 Y (2 at 3.08 and 2 at 3.34 Å)", "Zn1": "4 Zn at 2.57 Å, 4 Pt at 2.81 Å and 4 Y at 3.25 Å [cuboctahedron]", "Zn2": "4 Zn (2 at 2.51, 1 at 2.57 and 1 at 2.68 Å), 2 Pt at 2.70 Å and 4 Y (3 at 2.99 and 1 at 3.41 Å) [1 more Zn at 3.34 Å]", "Zn3": "4 Zn (1 at 2.49, 2 at 2.51 and 1 at 2.68 Å), 1 Pt at 2.60 Å and 5 Y (2 at 3.04, 1 at 3.19 and 2 at 3.32 Å)"}, "shortest_distances_of_other_pairs_Å": {"Pt–Pt": 3.7}, "lowest_mixture_of_other_formulas": [{"formula": "Y3Zn22", "space_group": "I4_1/amd", "share_of_atoms": 0.51, "formation_energy_eV_per_atom": -0.3, "structure_is_by_analogy": true}, {"formula": "YPtZn", "space_group": "Pnma", "share_of_atoms": 0.429, "formation_energy_eV_per_atom": -1.04, "structure_is_by_analogy": true}, {"formula": "YZn5", "space_group": "P6/mmm", "share_of_atoms": 0.061, "formation_energy_eV_per_atom": -0.345, "structure_is_from": "the Materials Project"}], "energy_above_that_mixture_meV_per_atom": 39}, "notes_on_the_results": {"notes": ["No lower state came from starting with parallel or opposed spins."]}, "run_times": {"relaxation_and_ground_state": ["The learned potential PET-MAD, first guess at the structure, which DFT may not use (14 atoms): 15 s on 4 vCPUs (AMD EPYC).", "r²SCAN single point, 9 runs (14 atoms): from 12 s (135 k-points, light settings) to 47 s (135 k-points, spin-polarised, light settings) on 4 vCPUs (AMD EPYC), summing to 3.6 min.", "r²SCAN single point, 5 runs: from 14 s (14 atoms, 400 k-points) to 27 s (28 atoms, 96 k-points, spin-polarised, light settings) on 16 vCPUs (AMD EPYC), summing to 1.8 min.", "r²SCAN relaxation, 2 runs (14 atoms): 12 s (144 k-points, 5 steps) and 26 s (400 k-points, 4 steps) on 16 vCPUs (AMD EPYC).", "r²SCAN single point with band energies (14 atoms, 189 k-points, bands at 161 k-points): 15 s on 16 vCPUs (AMD EPYC).", "r²SCAN single point with density of states (14 atoms, 128 k-points, 1,024-point k-mesh for the density of states): 26 s on 16 vCPUs (AMD EPYC).", "r²SCAN+SOC single point with density of states (14 atoms, 128 k-points, 1,024-point k-mesh for the density of states): 66 s on 16 vCPUs (AMD EPYC).", "Together these used 84 vCPU-minutes."]}}